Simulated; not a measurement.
{"formula": "La3Mn2Ge7", "space_group": "Cmmm", "property": "magnetic ground state among collinear orders", "method": {"name": "r²SCAN", "program": "dft", "known_error": "On metals of V to Ni other than oxides and halides in our tests, it told rightly whether a magnet has a net moment or is an antiferromagnet in 82 of 96, made strong magnets' net moments 14% too large on average, and gave moments to 13 of 22 that have no magnetic order. Its competing phases and elements may have used any of our builds. Put on one zero, their energies agreed within 0.13 meV per atom in nine of ten, but about one magnetic run in fifty ended in another state."}, "notes": ["The moments are spins alone, and a site's is that within a sphere whose radius is about 0.4 of its atom's shortest bond.", "A label such as Ge2 counts that element's sites, in the structure's order.", "Plain r²SCAN's moments in the antiferromagnetic metals that we tested were about right where the measured ones are large, but 1 to 2 μB too high where those are about 2 μB or less. Plain r²SCAN also gives moments, small or large, to many metals that have no magnetic order."], "caution": "Some of these results are doubtful; see the notes after them.", "structure": {"cell": {"a": 4.381, "b": 26.177, "c": 4.481}, "sites": [["La", "2a", 0, 0, 0], ["La", "4j", 0, 0.3165, 0.5], ["Mn", "4i", 0, 0.1276, 0], ["Ge", "2c", 0.5, 0, 0.5], ["Ge", "4i", 0, 0.2231, 0], ["Ge", "4i", 0, 0.4138, 0], ["Ge", "4j", 0, 0.0879, 0.5]], "relaxed_in": "r²SCAN", "starting_structure": "a calculated one from the Alexandria database"}, "values": {"magnetic_order": "antiferromagnetic", "kind_of_order_is_decided_in_this_method": true, "net_moment_μB_per_formula_unit": 0.0, "site_moments_μB": {"Mn": [3.17, -3.17], "Ge2": [0.04, -0.04], "Ge3": [0.08, -0.08]}, "list_of_orders": [{"order": "the ground state's order (spins opposed in none of the Mn–Mn pairs at 4.39 Å, all at 4.47 Å, none at 6.67 Å and all at 6.80 Å)", "energy_meV_per_magnetic_atom": -62}, {"order": "spins opposed in none of the Mn–Mn pairs at 4.39 Å, none at 4.47 Å, all at 6.67 Å and all at 6.80 Å", "energy_meV_per_magnetic_atom": -61}, {"order": "spins opposed in all of the Mn–Mn pairs at 4.39 Å, all at 4.47 Å, none at 6.67 Å and half at 6.80 Å", "energy_meV_per_magnetic_atom": -46}, {"order": "spins opposed in none of the Mn–Mn pairs at 4.39 Å, all at 4.47 Å, none at 6.67 Å and none at 6.80 Å", "energy_meV_per_magnetic_atom": -44}, {"order": "parallel spins", "energy_meV_per_magnetic_atom": 0}]}, "ground_state": {"method": "r²SCAN", "program": "dft", "energy_above_hull_meV_per_atom": 91}, "notes_on_the_results": {"notes": ["By their coarse meshes of k-points, the list's energies can be several meV off.", "Spins are parallel out to 4.38 Å, and opposed in all of the Mn–Mn pairs at 4.48 Å and in all at 6.27 Å.", "This is the lowest state found from 12 collinear starts. The list's distances and energies, per Mn, are from rougher runs with fewer k-points, on the structure relaxed from parallel spins. With the two compared states relaxed and with the full k-points, this state lies 65 meV per Mn below parallel spins. The list leaves out further states, from −43 up.", "By our own fit to the orders' energies, the couplings compete. So a non-collinear order, which this search leaves out, may be lower."]}}